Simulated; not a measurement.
{"formula": "K2CrPuS4", "space_group": "P2/m", "property": "magnetic ground state among collinear orders", "method": {"name": "r²SCAN", "program": "dft", "known_error": "On compounds of Ce, Yb and the actinides in our tests, it told rightly whether a magnet has a net moment or is an antiferromagnet in 29 of 41, and gave moments to 30 of 43 that have no magnetic order."}, "notes": ["The moments are spins alone, and a site's is that within a sphere whose radius is about 0.4 of its atom's shortest bond.", "A label such as S1 counts that element's sites, in the structure's order.", "The values with spin–orbit coupling rest on a further run, with no atom moved and the spins started along c. All the others leave it out. A small change in an actinide's spin doesn't show that the coupling matters little.", "The polarisation is averaged over about 0.1 eV.", "A partly filled 5f shell has several states in r²SCAN, and a calculation can end in one that is up to 0.1 eV per atom above the lowest, with another gap and another ranking of the magnetic orders.", "The moments on plutonium are the spins alone, without the orbital moment, which opposes the spin and is usually as large or larger. The real moments on plutonium, and their order, may be quite different, or they may vanish. With five 5f electrons plutonium's real moment is about 1 μB at most, and with six it is zero, so a larger spin here doesn't mean a larger real moment.", "r²SCAN can give a metal moments that are too large, or that the real one lacks, and can choose the wrong order."], "caution": "Some of these results are doubtful; see the notes after them.", "values": {"magnetic_order": "ferromagnetic", "kind_of_order_is_decided_in_this_method": false, "net_moment_μB_per_formula_unit": 8.0, "magnetisation_T": 0.49, "site_moments_μB": {"Cr": 3.02, "Pu": 4.64, "S1": -0.11, "S2": -0.07}, "spin_polarisation_at_fermi_level_percent": 100, "whole_band_gap_of_the_insulating_spin_eV": 2.74, "with_spin_orbit": {"sizes_of_spin_moments_μB": {"Cr": 3.04, "Pu": 4.44}, "net_spin_moment_μB_per_formula_unit": 7.84}, "without_it_on_the_same_k_points": {"sizes_of_spin_moments_μB": {"Cr": 3.02, "Pu": 4.64}, "net_spin_moment_μB_per_formula_unit": 8.0}, "list_of_orders": [{"order": "parallel spins", "energy_meV_per_magnetic_atom": 0}, {"order": "spins opposed in none of the Cr–Pu pairs at 3.90 Å, none of the Cr–Cr pairs at 3.93 Å and all at 7.59 Å", "energy_meV_per_magnetic_atom": 0.0}, {"order": "spins opposed in half of the Cr–Pu pairs at 3.90 Å, all of the Cr–Cr pairs at 3.93 Å and none at 7.59 Å", "energy_meV_per_magnetic_atom": 5.3}, {"order": "Cr opposed to Pu (spins opposed in all of the Cr–Pu pairs at 3.90 Å, none of the Cr–Cr pairs at 3.93 Å and none at 7.59 Å)", "energy_meV_per_magnetic_atom": 26}]}, "structure": {"cell": {"a": 6.724, "b": 3.935, "c": 7.589, "beta": 107.27}, "sites": [["K", "1a", 0, 0, 0], ["K", "1e", 0.5, 0.5, 0], ["Cr", "1f", 0, 0.5, 0.5], ["Pu", "1g", 0.5, 0, 0.5], ["S", "2m", 0.2047, 0, 0.6842], ["S", "2n", 0.2405, 0.5, 0.3007]], "relaxed_in": "r²SCAN", "starting_structure": "a calculated one from the Alexandria database"}, "ground_state": {"method": "r²SCAN", "program": "dft", "energy_above_hull_meV_per_atom": 78}, "notes_on_the_results": {"notes": ["By their coarse meshes of k-points, the list's energies can be several meV off.", "The magnetic order is undecided, since the lowest states are too close to rank with confidence. One of them has opposed spins and no net moment, and the values are for another.", "This is the lowest state found from 11 collinear starts. The list's distances and energies, per Cr or Pu atom, are from rougher runs with fewer k-points, on the structure relaxed from parallel spins. With the full k-points, and relaxed only where that promised a gain, the best other state lies within 0.1 meV per Cr or Pu atom of it. The list leaves out further states, from +15.7 up.", "It is a half-metal, with its gap in the minority spin. r²SCAN puts the filled 5f levels of plutonium too high and the empty ones too low, which can close a gap, and then makes its magnetic order and spin polarisation unreliable.", "The ground state's bands, in r²SCAN, touch or overlap only slightly, and that functional can close a real gap.", "Spin–orbit coupling takes the ground state's density of states at the Fermi level from 0.04 to 0.09 per eV per atom."]}}